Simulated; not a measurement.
{"material": "amorphous Ge₃₂Te₄₀Se₂₈", "nominal_atomic_percent": {"Ge": 32.0, "Se": 28.0, "Te": 40.0}, "how_its_cells_were_made": "A learned potential (a NEP) cooled 6 melts of about 100 atoms (starting temperature 1200 K) at 0.7 K/ps, under 0.3 GPa, and another, PET-MAD, annealed them. VASP, in r²SCAN+rVV10 without spin, then relaxed each glass's atoms and volume at 0 K. The melts were cooled under a load, which was chosen to bring six trial glasses near their measured densities. So fast a quench leaves more disorder than a real glass has, and the composition may really crystallise or unmix.", "cell": "Number 1 of 6. One cell's values scatter about the glass's.", "atoms_in_the_cell": {"Ge": 32, "Se": 28, "Te": 40}, "structure": {"method": "A learned potential's quench, last relaxed in r²SCAN+rVV10 by our DFT code.", "cubic_cell_side_angstrom": 14.755, "positions_angstrom": {"Ge": [[9.83, 5.37, 3.38], [6.17, 4.28, 2.27], [2.93, 6.52, 2.43], [12.71, 8.74, 12.26], [9.43, 3.62, 6.6], [9.18, 8.55, 13.48], [14.59, 4.51, 1.17], [0.75, 10.58, 13.84], [12.06, 2.98, 9.18], [10.21, 9.94, 6.49], [12.43, 1.59, 0.47], [6.96, 11.93, 4.88], [1.58, 2.93, 9.86], [3.75, 13.78, 10.46], [14.39, 13.6, 0.51], [3.4, 8.27, 7.14], [13.89, 0.04, 8.23], [4.55, 10.75, 12.8], [13.04, 4.87, 12.54], [4.21, 7.91, 10.56], [5.34, 1.5, 14.57], [7.31, 0.49, 2.82], [7.27, 12.69, 11.34], [4.1, 4.83, 8.44], [8.44, 13.48, 14.41], [10.39, 9.95, 9.72], [13.72, 6.65, 4.0], [14.69, 13.24, 5.71], [5.0, 14.33, 2.98], [14.74, 6.42, 9.59], [5.74, 7.18, 4.1], [3.82, 13.12, 6.33]], "Se": [[13.79, 12.46, 7.79], [4.28, 4.97, 3.81], [4.81, 7.79, 1.78], [4.44, 11.36, 10.52], [0.09, 2.41, 0.09], [10.52, 3.19, 2.88], [5.67, 11.74, 6.91], [12.61, 10.4, 10.54], [10.47, 4.58, 8.55], [3.0, 10.28, 14.57], [1.91, 5.57, 0.51], [12.52, 14.2, 13.98], [7.86, 6.06, 2.19], [5.45, 8.53, 12.55], [2.66, 13.83, 8.24], [9.27, 5.77, 5.63], [9.34, 13.88, 12.27], [8.68, 0.79, 0.86], [2.39, 6.11, 7.33], [10.11, 8.2, 8.1], [5.38, 8.34, 8.5], [4.02, 8.86, 4.96], [0.05, 8.35, 13.3], [4.51, 0.34, 5.2], [5.46, 3.99, 0.09], [6.92, 2.65, 3.81], [11.33, 9.38, 14.06], [0.2, 0.81, 6.24]], "Te": [[7.7, 9.68, 0.58], [14.29, 3.84, 8.16], [8.94, 2.57, 11.78], [14.37, 4.15, 3.72], [13.99, 0.45, 2.59], [1.75, 10.06, 7.92], [6.28, 14.57, 9.57], [3.49, 2.41, 7.92], [1.99, 11.94, 4.77], [1.84, 14.0, 13.88], [11.41, 7.38, 2.82], [13.13, 7.18, 6.5], [8.3, 9.41, 11.17], [12.02, 6.65, 10.86], [12.76, 9.76, 5.7], [6.4, 5.5, 7.5], [8.52, 14.06, 4.84], [6.04, 2.34, 10.83], [5.26, 11.75, 2.87], [7.09, 2.76, 7.31], [3.3, 0.92, 1.57], [1.71, 8.84, 10.4], [8.38, 9.72, 4.63], [14.26, 11.14, 1.32], [0.76, 5.08, 11.9], [0.59, 12.35, 11.96], [9.35, 11.7, 1.31], [9.75, 11.93, 8.13], [11.32, 0.7, 8.23], [12.35, 5.55, 0.19], [1.27, 7.99, 3.88], [8.41, 6.06, 13.78], [4.09, 5.38, 11.03], [8.54, 5.22, 11.14], [12.69, 13.19, 4.03], [3.78, 1.96, 12.41], [5.84, 12.99, 13.71], [11.95, 2.56, 11.78], [0.31, 0.63, 10.44], [11.05, 2.11, 5.23]]}}, "density": {"method": "The volume that VASP's r²SCAN+rVV10 gave after the learned potential's quench.", "known_error": "It was about 4% under the measured density in 32 chalcogenide glasses and films.", "g_per_cm3": 4.98}, "thermal_conductivity": {"method": "Calculated by the harmonic theory of Allen and Feldman, in r²SCAN+rVV10 without spin, by our plane-wave PAW DFT code. That relaxed the cell's atoms again at its volume, to 0.003 eV/Å, and found its force constants by perturbation theory, at 300 eV and Γ. They were interpolated to 4×4×4 wavevectors, with the long-ranged forces of the Born charges. A mode's diffusivity sums its couplings to the others by the heat flux, and we gave that sum's delta function a Gaussian's standard deviation of 0.33 meV, which is four spacings of the lower half of the modes. The modes have Bose–Einstein statistics, and the structure is frozen at every temperature. Anharmonicity, the long free paths of sound waves, any electrons' heat and a film's interfaces are left out.", "known_error": "It usually reads low, and it failed its check on changes. For about 35 chalcogenide glasses and films at room temperature, it gave a median of about 0.75 of the measured value, and 0.6 to 1.15 for eight in ten. Most bulk selenides read about 0.7, as did Ge₂Sb₂Te₅, the best-measured film, while one laboratory's films and two Te-rich glasses mostly read high. It followed the changes among bulk Ge–Ga–Se glasses, but among like tellurides it did worse than assuming none. Other temperatures are unchecked, and many such glasses soften or crystallise below 600 K.", "at_300_k_w_per_m_k": 0.133, "along_x_y_and_z_at_300_k_w_per_m_k": [0.134, 0.131, 0.135], "by_temperature_w_per_m_k": {"100 K": 0.124, "150 K": 0.129, "200 K": 0.132, "250 K": 0.133, "300 K": 0.133, "400 K": 0.134, "500 K": 0.134, "600 K": 0.135}}, "dielectric_response": {"method": "Perturbation theory in r²SCAN+rVV10 by our DFT code, on one shifted k-point, with the ions' part from the harmonic modes at Γ. One soft mode can dominate that part in a cell.", "known_error": "These weren't checked against measurements, and defect levels in a quenched cell's gap can inflate them. In 99 chalcogenide cells the electronic constant was a median 6% above that of a method in VASP, and the static one 9%. In this cell, the program warned that the k-points may be too few for this response.", "electronic_dielectric_constant": 11.4, "static_dielectric_constant": 19.4, "mean_born_charges_e": {"Ge": 2.32, "Se": -1.64, "Te": -0.71}}, "run_times": ["r²SCAN+rVV10 relaxation, perturbation theory with a field and Allen–Feldman sums in our DFT code (100 atoms): 1,339 s on 16 vCPUs (AMD EPYC)."]}